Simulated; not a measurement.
{"material": "amorphous Ti₀.₅Y₀.₅O₁.₂₇N₀.₃₂ on monolayer MoS₂", "family": "amorphous insulators on monolayer channels", "design": {"channel": "MoS2", "host": "Y", "guest": "Ti", "share": 0.5, "nitrogen": 0.2}, "what": "one periodic stack of amorphous Ti₀.₅Y₀.₅O₁.₂₇N₀.₃₂ and monolayer MoS₂, with two interfaces", "formula": "Mo12Ti22Y22H8N14O60S24", "method": "A stack is periodic, with one perfect trigonal prismatic sheet of 12 formula units between the two faces of a film of the insulator. The film was melted and quenched alone by the learned potential PET-MAD, with every mass set to 25 u, and four hydrogens on each face, which extra anions balance (two H₂O in an oxide). Restraints kept it within 21 Å, the anions apart, and each hydrogen on an anion near its face. That potential, with D3's dispersion, laid the sheet on the film and set the stack's height. Then r²SCAN+rVV10 relaxed its atoms for up to about eight steps at Γ, and r²SCAN at one other k-point lined up the sheet and the film's middle by the potentials at their atoms. The insulator's edges are medians over 6 cells of the glass alone, which PET-MAD quenched and r²SCAN relaxed. They are from PBE0 with 1/ε∞ of exact exchange, in one snapshot of PET-MAD's zero-point and 300 K vibrations. The sheet is cut from the 2H crystal, as r²SCAN+rVV10 relaxes that. Its edges are the free sheet's in HSE06, each moved as spin–orbit coupling moves r²SCAN's. The code is our DFT code, but for the crystal, the spin–orbit shifts and the glass's ε∞, which are VASP's.", "check_against_measurements": {"summary": "This method failed its check, against 20 barriers for holes by photoemission on MoS₂ and WS₂ of one or more layers. A change of insulator was 1.31 eV off (root mean square), where 0.5 was allowed and predicting no change gives 1.28. The values were 1.0 eV off, and the worst, one each of TiO₂ and ZnO, 2.5 eV. Three changes of channel on silica were 0.95 eV off, against 0.57. Six conduction edges by internal photoemission were from 0.4 eV too low to 1.4 eV too high. These figures are from before hydrogen was tethered to the anions in the melt. The channel's gap, which the barrier for electrons subtracts, is unchecked, as are the density, the permittivity and the bonds.", "properties": {}}, "caveats": ["The barriers rest on the dipoles of the film's faces, which the potential and the assumed amount of hydrogen set, and the standard errors leave that out. The potential feels no long-range field, and nothing keeps a film unpolarised. So a stack's barriers are for the film's middle, between faces whose own can differ by 2 eV. An insulator that is grown on a sheet may meet it quite differently, and its screening of the sheet's gap isn't included.", "A stack has a gap if r²SCAN gives it over 0.3 eV at its one k-point. The others are averaged in, and the mean is unsound if they are the majority.", "By our own rule, a cell is partly crystallised if its cations' strongest Bragg peak is over half a perfect crystal's. Glassy ones have 0.15 to 0.4 of it, and some lie between.", "The hybrid's gaps of these glasses can miss those of real films by about 2 eV either way. Silica's is 9.9 eV against a measured 8.9 (Afanas'ev and Stesmans, 2000).", "The quick quench leaves defects in some films, such as molecules of water, or silicon with under four anions."], "against_photoemission": "This very pair wasn't compared. In the check's TiO₂ on monolayer MoS₂, the barrier for holes is within 0.1 eV of one group's measured value. In the check's TiO₂ on multilayer MoS₂, the barrier for holes is 2.49 eV above one group's measured value. Those two groups' measurements conflict by about 2.5 eV, once the calculated change with thickness is allowed for. Nitrogen moves the valence edge, and this design may miss by another amount.", "this_stack": {"electron_barrier_ev": 1.971, "hole_barrier_ev": 0.183, "r2scan_gap_at_one_k_point_ev": 1.51}, "mean_of_all_stacks": {"electron_barrier_ev": 2.065, "hole_barrier_ev": 0.09, "percent_with_a_gap": 100.0}, "partly_crystallised": false, "strongest_bragg_peak_of_the_cations": 0.219, "closest_pair_across_without_hydrogen": {"atoms": "S–O", "angstrom": 2.77}, "hydrogens_on_no_anion": 0, "oxygens_with_two_or_more_hydrogens": 0, "quench_ps": 14.7, "structure_from_learned_potential": {"lattice_angstrom": [[11.0, 0.0, 0.0], [-5.5, 9.526, 0.0], [0.0, 0.0, 24.754]], "sites_fractional": [["Mo", 0.1917, 0.6861, 0.06], ["S", 0.8602, 0.3558, 0.9954], ["S", 0.8623, 0.3547, 0.1188], ["Mo", 0.3581, 0.0201, 0.0599], ["S", 0.0263, 0.6881, 0.9972], ["S", 0.0249, 0.6873, 0.1228], ["Mo", 0.1914, 0.1865, 0.0595], ["S", 0.8592, 0.8525, 0.9967], ["S", 0.8595, 0.8559, 0.1226], ["Mo", 0.3585, 0.5208, 0.0597], ["S", 0.0266, 0.1862, 0.9956], ["S", 0.0251, 0.1874, 0.1217], ["Mo", 0.526, 0.8536, 0.0587], ["S", 0.1937, 0.5219, 0.9964], ["S", 0.1907, 0.5184, 0.1225], ["Mo", 0.525, 0.3541, 0.0602], ["S", 0.1917, 0.0194, 0.9969], ["S", 0.1913, 0.0201, 0.1224], ["Mo", 0.693, 0.6874, 0.0599], ["S", 0.3592, 0.3542, 0.9969], ["S", 0.358, 0.3544, 0.1226], ["Mo", 0.8605, 0.0208, 0.0585], ["S", 0.5265, 0.6868, 0.9966], ["S", 0.5264, 0.6885, 0.122], ["Mo", 0.6929, 0.1881, 0.0576], ["S", 0.3578, 0.8535, 0.997], ["S", 0.3605, 0.8541, 0.1223], ["Mo", 0.859, 0.5218, 0.0591], ["S", 0.5236, 0.1875, 0.9966], ["S", 0.5275, 0.1877, 0.1221], ["Mo", 0.0252, 0.8536, 0.0599], ["S", 0.6904, 0.5197, 0.9974], ["S", 0.6923, 0.52, 0.123], ["Mo", 0.0278, 0.3534, 0.0579], ["S", 0.6927, 0.0199, 0.9955], ["S", 0.6939, 0.0234, 0.1197], ["O", 0.9986, 0.0258, 0.6704], ["Y", 0.2695, 0.606, 0.5313], ["O", 0.7515, 0.2835, 0.2303], ["Y", 0.4601, 0.8194, 0.2705], ["N", 0.7068, 0.2478, 0.3373], ["Ti", 0.4677, 0.696, 0.7584], ["O", 0.1429, 0.325, 0.7703], ["O", 0.226, 0.322, 0.2665], ["O", 0.5778, 0.1112, 0.5524], ["O", 0.5641, 0.5272, 0.6248], ["Ti", 0.6706, 0.6277, 0.3225], ["O", 0.2726, 0.5197, 0.3392], ["O", 0.5257, 0.0452, 0.2708], ["Y", 0.7195, 0.6099, 0.8144], ["O", 0.4476, 0.4976, 0.4135], ["Y", 0.132, 0.0121, 0.3957], ["Y", 0.3398, 0.3202, 0.7779], ["Y", 0.2953, 0.7612, 0.6625], ["Y", 0.6143, 0.9426, 0.5167], ["O", 0.7277, 0.0051, 0.5977], ["O", 0.1001, 0.9862, 0.2922], ["O", 0.3075, 0.1691, 0.7057], ["O", 0.1966, 0.8713, 0.7199], ["Ti", 0.9771, 0.9936, 0.5019], ["O", 0.5928, 0.4119, 0.766], ["N", 0.0499, 0.6935, 0.4873], ["Ti", 0.9952, 0.6556, 0.559], ["Y", 0.9334, 0.4822, 0.6596], ["Ti", 0.4408, 0.3401, 0.3781], ["Y", 0.1828, 0.381, 0.4223], ["Y", 0.8761, 0.9645, 0.2917], ["Ti", 0.1855, 0.7598, 0.4309], ["O", 0.6831, 0.9241, 0.2369], ["O", 0.1, 0.7527, 0.6185], ["Y", 0.5525, 0.2607, 0.2603], ["O", 0.3868, 0.1581, 0.3291], ["Ti", 0.8753, 0.979, 0.61], ["O", 0.5018, 0.2598, 0.4252], ["O", 0.6352, 0.747, 0.7883], ["O", 0.1379, 0.3747, 0.5124], ["O", 0.402, 0.4943, 0.5178], ["O", 0.4561, 0.4723, 0.8443], ["O", 0.5162, 0.3098, 0.5538], ["N", 0.6836, 0.3186, 0.6647], ["O", 0.05, 0.5192, 0.5715], ["Ti", 0.8663, 0.6577, 0.4461], ["Y", 0.1517, 0.9674, 0.6421], ["Ti", 0.2503, 0.1656, 0.2827], ["Ti", 0.6278, 0.403, 0.6107], ["O", 0.9664, 0.8655, 0.4529], ["Y", 0.0363, 0.7402, 0.2907], ["O", 0.5412, 0.6895, 0.3222], ["O", 0.6142, 0.7385, 0.5437], ["O", 0.7693, 0.6588, 0.3823], ["O", 0.3248, 0.6338, 0.8138], ["Ti", 0.9807, 0.3063, 0.557], ["O", 0.142, 0.1441, 0.4703], ["O", 0.3455, 0.1776, 0.2255], ["O", 0.8015, 0.5895, 0.8863], ["Ti", 0.396, 0.0132, 0.5716], ["N", 0.4991, 0.8287, 0.7101], ["O", 0.9501, 0.026, 0.3711], ["Y", 0.7951, 0.8847, 0.7285], ["Ti", 0.3823, 0.4996, 0.2861], ["Y", 0.6582, 0.2875, 0.4886], ["N", 0.8093, 0.5498, 0.5917], ["N", 0.2688, 0.0504, 0.8028], ["N", 0.9183, 0.8609, 0.565], ["Ti", 0.7233, 0.13, 0.2845], ["Ti", 0.5612, 0.6143, 0.4812], ["Y", 0.2735, 0.2666, 0.5439], ["O", 0.8191, 0.0905, 0.7143], ["N", 0.3949, 0.9999, 0.6457], ["O", 0.8461, 0.2729, 0.5139], ["N", 0.2589, 0.6273, 0.4377], ["O", 0.3482, 0.6212, 0.6161], ["Ti", 0.6774, 0.3209, 0.7395], ["O", 0.7536, 0.7962, 0.6453], ["O", 0.0138, 0.1381, 0.567], ["Y", 0.4911, 0.0574, 0.3774], ["O", 0.1349, 0.5638, 0.7034], ["O", 0.2512, 0.334, 0.6303], ["O", 0.554, 0.1285, 0.7477], ["N", 0.8178, 0.7239, 0.2707], ["O", 0.9628, 0.5166, 0.3065], ["O", 0.8227, 0.4648, 0.4299], ["Ti", 0.4115, 0.685, 0.3912], ["O", 0.4094, 0.5194, 0.7221], ["O", 0.8276, 0.0065, 0.4832], ["O", 0.2291, 0.7706, 0.2495], ["O", 0.0731, 0.7642, 0.3759], ["N", 0.9837, 0.332, 0.379], ["Y", 0.0429, 0.2384, 0.6936], ["Ti", 0.0926, 0.8408, 0.7865], ["N", 0.5291, 0.4388, 0.3071], ["O", 0.2497, 0.0564, 0.5643], ["Y", 0.065, 0.3863, 0.2903], ["O", 0.3968, 0.8243, 0.3571], ["O", 0.9393, 0.2991, 0.6327], ["Ti", 0.3595, 0.0535, 0.734], ["O", 0.295, 0.9494, 0.4321], ["O", 0.6983, 0.9925, 0.3351], ["Ti", 0.8658, 0.4056, 0.3661], ["O", 0.3802, 0.6031, 0.2341], ["O", 0.8688, 0.4144, 0.7511], ["N", 0.9143, 0.7976, 0.7721], ["O", 0.248, 0.2505, 0.3706], ["O", 0.0901, 0.6935, 0.8166], ["O", 0.9132, 0.1752, 0.2684], ["O", 0.5519, 0.7644, 0.4445], ["O", 0.6275, 0.0853, 0.4454], ["Y", 0.8237, 0.1061, 0.4061], ["Y", 0.6364, 0.0674, 0.6664], ["Y", 0.0915, 0.5101, 0.7854], ["N", 0.7247, 0.605, 0.496], ["Ti", 0.7388, 0.6969, 0.58], ["O", 0.3742, 0.8406, 0.5479], ["Ti", 0.3937, 0.5045, 0.6476], ["H", 0.6976, 0.9385, 0.1985], ["H", 0.2294, 0.7791, 0.2106], ["H", 0.7836, 0.7077, 0.2315], ["H", 0.782, 0.2821, 0.1938], ["H", 0.3146, 0.0411, 0.8375], ["H", 0.8924, 0.6216, 0.9015], ["H", 0.4436, 0.4552, 0.8826], ["H", 0.356, 0.5827, 0.8372]]}, "structure_after_r2scan": {"lattice_angstrom": [[11.0, 0.0, 0.0], [-5.5, 9.526, 0.0], [0.0, 0.0, 24.754]], "sites_fractional": [["Mo", 0.1932, 0.6945, 0.0514], ["S", 0.8605, 0.3628, 0.9872], ["S", 0.862, 0.363, 0.1123], ["Mo", 0.3597, 0.0281, 0.0516], ["S", 0.0269, 0.6949, 0.9879], ["S", 0.026, 0.695, 0.1142], ["Mo", 0.1933, 0.1945, 0.0516], ["S", 0.8595, 0.8602, 0.9876], ["S", 0.8604, 0.8623, 0.1141], ["Mo", 0.3604, 0.5287, 0.0516], ["S", 0.0282, 0.1948, 0.9876], ["S", 0.0263, 0.195, 0.1141], ["Mo", 0.527, 0.8614, 0.0509], ["S", 0.195, 0.5294, 0.9879], ["S", 0.1928, 0.5275, 0.1146], ["Mo", 0.526, 0.3613, 0.0524], ["S", 0.194, 0.0286, 0.9882], ["S", 0.1924, 0.0271, 0.1145], ["Mo", 0.6931, 0.6944, 0.0512], ["S", 0.3604, 0.3614, 0.989], ["S", 0.359, 0.3618, 0.1152], ["Mo", 0.8608, 0.0284, 0.0505], ["S", 0.5268, 0.6943, 0.988], ["S", 0.5275, 0.6956, 0.1144], ["Mo", 0.6934, 0.1956, 0.0504], ["S", 0.3596, 0.8615, 0.9883], ["S", 0.3607, 0.8613, 0.1146], ["Mo", 0.8592, 0.5291, 0.0506], ["S", 0.5254, 0.1954, 0.9883], ["S", 0.5273, 0.1941, 0.1145], ["Mo", 0.0267, 0.8616, 0.0508], ["S", 0.6897, 0.5261, 0.9886], ["S", 0.6938, 0.5287, 0.115], ["Mo", 0.0281, 0.362, 0.0503], ["S", 0.6934, 0.0282, 0.9875], ["S", 0.6945, 0.0298, 0.1127], ["O", 0.0007, 0.0297, 0.6721], ["Y", 0.2686, 0.6032, 0.5357], ["O", 0.7279, 0.2549, 0.2219], ["Y", 0.462, 0.8206, 0.2734], ["N", 0.7103, 0.2499, 0.3383], ["Ti", 0.4695, 0.656, 0.772], ["O", 0.1275, 0.3091, 0.7721], ["O", 0.2293, 0.3216, 0.2694], ["O", 0.5816, 0.1113, 0.5617], ["O", 0.5562, 0.5244, 0.6258], ["Ti", 0.6723, 0.6274, 0.323], ["O", 0.2761, 0.5223, 0.3413], ["O", 0.522, 0.0447, 0.2758], ["Y", 0.7751, 0.6143, 0.8075], ["O", 0.4519, 0.502, 0.4123], ["Y", 0.1295, 0.012, 0.3982], ["Y", 0.3217, 0.2928, 0.7833], ["Y", 0.3064, 0.7502, 0.673], ["Y", 0.6117, 0.9408, 0.5186], ["O", 0.727, 0.9962, 0.5978], ["O", 0.0997, 0.9859, 0.2947], ["O", 0.3111, 0.1556, 0.708], ["O", 0.2127, 0.8607, 0.7256], ["Ti", 0.9732, 0.9907, 0.5038], ["O", 0.5859, 0.3996, 0.7784], ["N", 0.0504, 0.6966, 0.4907], ["Ti", 0.9958, 0.6568, 0.5624], ["Y", 0.9327, 0.4933, 0.663], ["Ti", 0.4403, 0.3405, 0.3786], ["Y", 0.1874, 0.3817, 0.4278], ["Y", 0.8749, 0.9662, 0.2923], ["Ti", 0.1871, 0.7606, 0.4346], ["O", 0.6808, 0.9253, 0.2352], ["O", 0.095, 0.7389, 0.6263], ["Y", 0.552, 0.2595, 0.2614], ["O", 0.3882, 0.1626, 0.3297], ["Ti", 0.8784, 0.9773, 0.6125], ["O", 0.5063, 0.2637, 0.425], ["O", 0.6527, 0.7189, 0.7932], ["O", 0.1339, 0.3733, 0.5161], ["O", 0.3935, 0.4839, 0.5157], ["O", 0.3934, 0.4485, 0.8491], ["O", 0.5105, 0.3042, 0.555], ["N", 0.6821, 0.3328, 0.6688], ["O", 0.0454, 0.5155, 0.5744], ["Ti", 0.8659, 0.6552, 0.4477], ["Y", 0.1448, 0.9528, 0.6524], ["Ti", 0.2509, 0.1638, 0.2829], ["Ti", 0.6238, 0.405, 0.6113], ["O", 0.9624, 0.8633, 0.454], ["Y", 0.0334, 0.7362, 0.2943], ["O", 0.5446, 0.6916, 0.3223], ["O", 0.6053, 0.7319, 0.5452], ["O", 0.778, 0.6499, 0.38], ["O", 0.3125, 0.61, 0.8207], ["Ti", 0.9754, 0.3064, 0.5595], ["O", 0.1415, 0.1404, 0.4746], ["O", 0.3464, 0.1739, 0.2253], ["O", 0.8216, 0.6287, 0.8901], ["Ti", 0.395, 0.0068, 0.5787], ["N", 0.4926, 0.7777, 0.7223], ["O", 0.9465, 0.0247, 0.372], ["Y", 0.7753, 0.8776, 0.7294], ["Ti", 0.3861, 0.5037, 0.287], ["Y", 0.6553, 0.285, 0.4908], ["N", 0.8055, 0.5512, 0.5923], ["N", 0.2799, 0.0455, 0.8058], ["N", 0.9185, 0.8594, 0.5667], ["Ti", 0.7219, 0.1301, 0.286], ["Ti", 0.5569, 0.6121, 0.4823], ["Y", 0.2687, 0.2598, 0.5497], ["O", 0.8122, 0.0869, 0.7112], ["N", 0.4054, 0.9887, 0.6526], ["O", 0.8416, 0.2675, 0.5152], ["N", 0.261, 0.6292, 0.4413], ["O", 0.3465, 0.6167, 0.6193], ["Ti", 0.6732, 0.322, 0.7443], ["O", 0.7537, 0.7921, 0.647], ["O", 0.0097, 0.1393, 0.5697], ["Y", 0.488, 0.0575, 0.3789], ["O", 0.1277, 0.5387, 0.7057], ["O", 0.2461, 0.3345, 0.6347], ["O", 0.5678, 0.1267, 0.7482], ["N", 0.8191, 0.7249, 0.2704], ["O", 0.9652, 0.5124, 0.3071], ["O", 0.8237, 0.4611, 0.4339], ["Ti", 0.4115, 0.6846, 0.3936], ["O", 0.4039, 0.488, 0.7291], ["O", 0.8254, 0.0052, 0.4842], ["O", 0.2299, 0.778, 0.2519], ["O", 0.0714, 0.7569, 0.3794], ["N", 0.9859, 0.3333, 0.3832], ["Y", 0.0392, 0.2425, 0.6929], ["Ti", 0.1071, 0.8447, 0.7885], ["N", 0.5296, 0.4404, 0.3061], ["O", 0.249, 0.0519, 0.5766], ["Y", 0.0698, 0.3838, 0.2965], ["O", 0.3998, 0.8253, 0.3594], ["O", 0.9138, 0.2935, 0.6348], ["Ti", 0.376, 0.049, 0.7347], ["O", 0.2929, 0.9524, 0.4322], ["O", 0.6981, 0.9911, 0.335], ["Ti", 0.8685, 0.407, 0.3692], ["O", 0.3829, 0.606, 0.2344], ["O", 0.8621, 0.4399, 0.7583], ["N", 0.9394, 0.8146, 0.7636], ["O", 0.2469, 0.2499, 0.3748], ["O", 0.0679, 0.682, 0.8201], ["O", 0.9118, 0.1779, 0.2694], ["O", 0.5552, 0.766, 0.4455], ["O", 0.6235, 0.0845, 0.448], ["Y", 0.8207, 0.1044, 0.4077], ["Y", 0.6654, 0.1078, 0.656], ["Y", 0.0905, 0.5013, 0.7893], ["N", 0.7217, 0.6046, 0.4957], ["Ti", 0.7351, 0.6966, 0.5812], ["O", 0.373, 0.8412, 0.5474], ["Ti", 0.3907, 0.5019, 0.6548], ["H", 0.6943, 0.9462, 0.1971], ["H", 0.2395, 0.8196, 0.2167], ["H", 0.7813, 0.7105, 0.2317], ["H", 0.8103, 0.3036, 0.1998], ["H", 0.3291, 0.0367, 0.8395], ["H", 0.9166, 0.6513, 0.8812], ["H", 0.4372, 0.4664, 0.8847], ["H", 0.3319, 0.5432, 0.8417]]}, "definitions": "The barrier for holes is the channel's valence edge less the insulator's, and that for electrons is the insulator's conduction edge less the channel's. By our own rule, the glass's valence edge passes over one filled level for every 20 anions, which in oxides usually puts it 0.2 to 0.7 eV under the highest, and with nitrogen can put it further. Its conduction edge passes over up to as many empty levels that are spread over fewer than ten atoms.", "run_times": ["r²SCAN and HSE06 on the channel in our DFT code, 2 runs (3 to 12 atoms): 8 to 30 s each on 16 vCPUs (AMD EPYC, Intel Xeon).", "melt, quench and vibrations of the glass with PET-MAD, 6 runs (104 atoms): 1,486 to 3,245 s each on 4 vCPUs (AMD EPYC).", "r²SCAN relaxation of the glass in our DFT code, 6 runs (104 atoms): 222 to 560 s each on 16 vCPUs (AMD EPYC).", "levels of the glass in our DFT code, once with HSE06 and twice with dielectric-dependent PBE0, 6 runs (104 atoms): 264 to 636 s each on 16 vCPUs (AMD EPYC, Intel Xeon).", "melt and quench of the film with PET-MAD, 16 runs (126 atoms): 1,068 to 2,293 s each on 4 vCPUs (AMD EPYC, Intel Xeon).", "relaxation of the sheet on the film with PET-MAD and D3, 16 runs (162 atoms): 354 to 714 s each on 4 vCPUs (AMD EPYC, Intel Xeon).", "r²SCAN+rVV10 relaxation of the stack in our DFT code, 16 runs (162 atoms): 73 to 143 s each on 16 vCPUs (AMD EPYC, Intel Xeon)."]}